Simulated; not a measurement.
{"formula": "Cu3PO4", "space_group": "P-43m", "property": "orbital make-up of the electronic states", "method": {"name": "r²SCAN, with Löwdin's projections of the states", "program": "our DFT code", "known_error": "In our tests on 61 crystals, our DFT code and VASP agreed within 0.05 eV on a centre and 1 point on a share nine times in ten, but another choice of orbitals often changes a share by 10 to 60% of itself, and typically moves a centre by 0.1 eV, or by 0.3 for an early metal's d and 0.7 for a metal's p."}, "notes": ["Our DFT code projects the states on free atoms' orbitals, made orthogonal by Löwdin's method, and our own script averages over energy, so counts and shares are approximate.", "A shell's centre is the mean energy of the middle 80% of its filled states, over all its element's atoms, and its marks are the means around their 10% and 90% points. Its count includes its share of the bonds, so a formally empty shell has one too.", "What a shell has below the lowest energy that is counted, as in the 2s bands of N, O and F, is left out, so its count can be short.", "Energies are from the Fermi level, and states are counted down to −12 eV. A shell may have gaps between its marks, so its centre is a mean and needn't be a level. Weight in a distant band can pull a mark far out, and the centre too.", "Densities of states are of both spins, and are converged to about 5%, except beside narrow peaks and in dips. Those at the Fermi level are averaged over about 0.1 eV, so beside a steep edge they take in its tail.", "The rest of the states lies in shells that aren't named, such as most elements' outer s, or in no orbital, as between the atoms. Most metals' empty p shells aren't projected on, so their neighbours' counts and shares take in part of that weight.", "The remaining notes are on the crystal's structure and ground state.", "r²SCAN binds monovalent Cu in oxides too weakly against divalent Cu and the metal, by about 0.1 eV for each Cu atom in our test against measurement. So it makes Cu₂O unstable against CuO and Cu, though the real one is stable.", "r²SCAN puts Cu's and Ag's filled d levels too high, so such a compound's gap is typically 0.8 to 1.5 eV too narrow, and can close."], "values": {"filled_shells": {"Cu 3d": {"electrons_per_atom": 9.8, "centre_eV": -1.27, "lower_mark_eV": -2.6, "upper_mark_eV": -0.5}, "P 3p": {"electrons_per_atom": 1.1, "centre_eV": -8.81, "lower_mark_eV": -9.4, "upper_mark_eV": -4.4}, "O 2p": {"electrons_per_atom": 5.1, "centre_eV": -6.77, "lower_mark_eV": -9.7, "upper_mark_eV": -3.9}}, "states_at_the_fermi_level_per_eV_per_atom": 0.11, "mean_states_per_eV_per_atom_in_ranges_from_the_fermi_level": {"−1.5 to 0 eV": 1.77, "−0.3 to 0 eV": 0.53, "0 to 0.3 eV": 0.033, "0 to 1.5 eV": 0.045}, "shares_at_the_fermi_level_percent": {"Cu 3d": 73, "O 2p": 19, "the rest": 8}, "states_at_the_fermi_level_per_eV_per_atom_of_its_element": {"Cu 3d": 0.21, "P 3p": 0.002, "O 2p": 0.04}}, "structure": {"cell": {"a": 4.471}, "sites": [["Cu", "3c", 0, 0.5, 0.5], ["P", "1a", 0, 0, 0], ["O", "4e", 0.1997, 0.1997, 0.1997]], "relaxed_in": "r²SCAN", "starting_structure": "a calculated one from the Open Quantum Materials Database"}, "ground_state": {"method": "r²SCAN", "program": "our DFT code", "energy_above_hull_meV_per_atom": 172, "magnetic_order": "none"}, "notes_on_the_results": {"notes": ["Within 1.5 eV of the Fermi level the density of states, per eV and atom and averaged over about 0.1 eV, is highest (4.55) at −1.00 eV. It stays above half of that from −1.33 to −0.88 eV. Within 1.5 eV of the Fermi level it is lowest (0.023) at +0.20 eV."]}, "run_times": {"this_property": ["Our DFT code, r²SCAN single point with density of states (8 atoms, 8×8×8 k-mesh, 15×15×15 k-mesh for the density of states): 20 s on 4 vCPUs (AMD EPYC)."]}}